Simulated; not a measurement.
{"series": "added HX (0.8 per nm², or 1/5 for each (1×1) cell of the unreconstructed face), on a rearranged form of hydroxylated α-Al₂O₃(1-102), with terminal OH and bridging OH", "what_changes": "the halogen X", "about": "These values are gathered from the members' own records, and the series may have further members that aren't given here. A pair of members is compared in the methods that have both. The methods disagree on it if two put it in opposite orders, each by more than any stated margin, and it's otherwise too close to tell if one is within that margin. Signs are counted likewise. A percentage is null where the mean size is within the margin. Agreement between methods doesn't show that they're right.", "quantities": [{"quantity": "the mean energy of HX(g) → HX(surface, split or whole), in eV", "methods_and_checks": ["r²SCAN+rVV10, on the lowest structures that a search on learned potentials and DFT's relaxations found. A mean or a change counts from the starting surface. RPBE, rev-vdW-DF2 and HSE06 are single points on the r²SCAN+rVV10 structures and lattice, and of those only rev-vdW-DF2 has dispersion. The cell keeps the untreated lattice, so a modified layer can be strained. Energies have no zero-point, thermal or spin–orbit terms, and none is a barrier. These values haven't been checked against measurements. The starting surface is a rearranged form, which a search with nothing added found below the surface as it was first made."], "members": [{"member": "F", "note": "The added atoms lie on the surface, and break none of its back bonds. Still whole: 0 of the 1 HF.", "r²SCAN+rVV10": -2.44, "RPBE": -1.81, "rev-vdW-DF2": -2.17, "HSE06": -2.18}, {"member": "Cl", "note": "The added atoms lie on the surface, and break none of its back bonds. Still whole: 0 of the 1 HCl.", "r²SCAN+rVV10": -2.16, "RPBE": -1.45, "rev-vdW-DF2": -1.91, "HSE06": -1.88}], "agreement": {"margin": 0.03, "all methods": {"on_each_member's_sign": {"agree": 2, "disagree": 0}, "on_each_pair's_order": {"agree": 1, "disagree": 0}}, "RPBE against r²SCAN+rVV10": {"on_each_member's_sign": {"agree": 2, "disagree": 0}, "on_each_pair's_order": {"agree": 1, "disagree": 0}, "mean_difference": 0.67, "mean_absolute_difference_as_percent_of_the_mean_size": 29.1, "mean_absolute_difference_in_changes_between_members_as_percent_of_their_mean_size": 28.6}, "rev-vdW-DF2 against r²SCAN+rVV10": {"on_each_member's_sign": {"agree": 2, "disagree": 0}, "on_each_pair's_order": {"agree": 1, "disagree": 0}, "mean_difference": 0.26, "mean_absolute_difference_as_percent_of_the_mean_size": 11.3, "mean_absolute_difference_in_changes_between_members_as_percent_of_their_mean_size": 7.1}, "HSE06 against r²SCAN+rVV10": {"on_each_member's_sign": {"agree": 2, "disagree": 0}, "on_each_pair's_order": {"agree": 1, "disagree": 0}, "mean_difference": 0.27, "mean_absolute_difference_as_percent_of_the_mean_size": 11.7, "mean_absolute_difference_in_changes_between_members_as_percent_of_their_mean_size": 7.1}}}, {"quantity": "the rise of the vacuum level over the slab's inside, in eV", "methods_and_checks": ["r²SCAN+rVV10, on the lowest structures that a search on learned potentials and DFT's relaxations found. A mean or a change counts from the starting surface. RPBE, rev-vdW-DF2 and HSE06 are single points on the r²SCAN+rVV10 structures and lattice, and of those only rev-vdW-DF2 has dispersion. The cell keeps the untreated lattice, so a modified layer can be strained. Energies have no zero-point, thermal or spin–orbit terms, and none is a barrier. These values haven't been checked against measurements. The starting surface is a rearranged form, which a search with nothing added found below the surface as it was first made."], "members": [{"member": "F", "r²SCAN+rVV10": -0.22, "RPBE": -0.21, "rev-vdW-DF2": -0.23, "HSE06": -0.21}, {"member": "Cl", "r²SCAN+rVV10": -0.06, "RPBE": -0.05, "rev-vdW-DF2": -0.07, "HSE06": -0.04}], "agreement": {"margin": 0.03, "all methods": {"on_each_member's_sign": {"agree": 2, "disagree": 0}, "on_each_pair's_order": {"agree": 1, "disagree": 0}}, "RPBE against r²SCAN+rVV10": {"on_each_member's_sign": {"agree": 2, "disagree": 0}, "on_each_pair's_order": {"agree": 1, "disagree": 0}, "mean_difference": 0.01, "mean_absolute_difference_as_percent_of_the_mean_size": 7.1, "mean_absolute_difference_in_changes_between_members_as_percent_of_their_mean_size": 0.0}, "rev-vdW-DF2 against r²SCAN+rVV10": {"on_each_member's_sign": {"agree": 2, "disagree": 0}, "on_each_pair's_order": {"agree": 1, "disagree": 0}, "mean_difference": -0.01, "mean_absolute_difference_as_percent_of_the_mean_size": 7.1, "mean_absolute_difference_in_changes_between_members_as_percent_of_their_mean_size": 0.0}, "HSE06 against r²SCAN+rVV10": {"on_each_member's_sign": {"agree": 2, "disagree": 0}, "on_each_pair's_order": {"agree": 1, "disagree": 0}, "mean_difference": 0.015, "mean_absolute_difference_as_percent_of_the_mean_size": 10.7, "mean_absolute_difference_in_changes_between_members_as_percent_of_their_mean_size": 6.2}}}, {"quantity": "the energy to take off H₂O(g), in eV", "methods_and_checks": ["r²SCAN+rVV10. Each value is one local removal from the lowest structure that a search found, with ligands from within 5 Å. What stays behind was only relaxed, so a value is an upper bound, and can jump by several eV between members with the atom that was within reach and how well its hole heals. All the methods share those structures, so their agreement doesn't make such a jump a trend in etching. None has been checked against a measurement. RPBE, rev-vdW-DF2 and HSE06 are single points on the r²SCAN+rVV10 structures and lattice, and of those only rev-vdW-DF2 has dispersion. The cell keeps the untreated lattice, so a modified layer can be strained. Energies have no zero-point, thermal or spin–orbit terms, and none is a barrier."], "members": [{"member": "F", "note": "Bonds cut: 1 Al–O. It had 2 of its 2 ligands already. With the rest in its lowest known form it would be 1.87 eV in r²SCAN+rVV10.", "r²SCAN+rVV10": 1.97, "RPBE": 1.11, "rev-vdW-DF2": 1.73, "HSE06": 1.63}, {"member": "Cl", "note": "Bonds cut: 1 Al–O. It had 2 of its 2 ligands already.", "r²SCAN+rVV10": 1.9, "RPBE": 1.07, "rev-vdW-DF2": 1.68, "HSE06": 1.56}], "agreement": {"margin": 0.03, "all methods": {"on_each_member's_sign": {"agree": 2, "disagree": 0}, "on_each_pair's_order": {"agree": 1, "disagree": 0}}, "RPBE against r²SCAN+rVV10": {"on_each_member's_sign": {"agree": 2, "disagree": 0}, "on_each_pair's_order": {"agree": 1, "disagree": 0}, "mean_difference": -0.845, "mean_absolute_difference_as_percent_of_the_mean_size": 43.7, "mean_absolute_difference_in_changes_between_members_as_percent_of_their_mean_size": 42.9}, "rev-vdW-DF2 against r²SCAN+rVV10": {"on_each_member's_sign": {"agree": 2, "disagree": 0}, "on_each_pair's_order": {"agree": 1, "disagree": 0}, "mean_difference": -0.23, "mean_absolute_difference_as_percent_of_the_mean_size": 11.9, "mean_absolute_difference_in_changes_between_members_as_percent_of_their_mean_size": 28.6}, "HSE06 against r²SCAN+rVV10": {"on_each_member's_sign": {"agree": 2, "disagree": 0}, "on_each_pair's_order": {"agree": 1, "disagree": 0}, "mean_difference": -0.34, "mean_absolute_difference_as_percent_of_the_mean_size": 17.6, "mean_absolute_difference_in_changes_between_members_as_percent_of_their_mean_size": 0.0}}}]}